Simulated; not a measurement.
{"formula": "Mg2Zn3SeS4", "space_group": "I-4m2", "property": "point defect", "of": {"defect": "N on S's site", "site": ["S", "4f", 0, 0.5, 0.6403]}, "method": {"name": "r²SCAN supercell at one k-point, searched from several starting structures in PBEsol, corrected for its size, and set against HSE06's band edges", "program": "VASP 6.6.1, with our DFT code for the band edges and the permittivity, and pydefect 0.10.1 for the correction", "known_error": "Twenty-four acceptors' levels were 0.26 eV from measured ones on average, and mostly too deep, and localised holes were up to 0.8 eV too deep; formation energies were 0.5 eV off for Schottky and Frenkel pairs, nearly all in halides, and a like calculation of neutral oxygen vacancies was 0.8 eV off."}, "notes": ["The remaining notes are on the crystal's structure and ground state.", "The gap in r²SCAN is typically 20 to 30% too narrow, by our tests."], "caution": "Some of these results are doubtful; see the notes after them.", "structure": {"cell": {"a": 3.917, "c": 27.898}, "sites": [["Mg", "4e", 0, 0, 0.1925], ["Zn", "2a", 0, 0, 0], ["Zn", "4e", 0, 0, 0.4066], ["Se", "2c", 0, 0.5, 0.25], ["S", "4f", 0, 0.5, 0.0467], ["S", "4f", 0, 0.5, 0.6403]], "relaxed_in": "r²SCAN", "starting_structure": "a calculated one, made by putting other elements into a structure from the Materials Project or the Crystallography Open Database and relaxing it with the learned potential PET-OMat"}, "values": {"host_band_gap_eV": 3.53, "stable_charges": null, "transition_levels": [{"charges": "+2/+1", "above_valence_band_eV": null, "below_conduction_band_eV": null}, {"charges": "+1/0", "above_valence_band_eV": null, "below_conduction_band_eV": null}, {"charges": "0/-1", "above_valence_band_eV": 0.84, "below_conduction_band_eV": 2.69, "kind": "hole localised at the defect"}], "formation_energy_with_fermi_level_at_valence_band_top_eV": {"+2": 2.48, "+1": null, "0": 2.61, "-1": 3.45}, "formation_energy_with_fermi_level_in_mid_gap_eV": 1.68, "growth_for_these_energies": {"favours_the_defect": "most", "chemical_potentials_from_elements_at_0_K_eV": {"N": -1.03, "S": -1.96}, "in_equilibrium_with": ["the phases into which the crystal would decompose, in its place", "N₂ gas at 1000 K and 1 bar", "elemental Zn", "solid ZnS from the Materials Project"]}, "unpaired_electrons": {"+2": 1, "+1": 0, "0": 1, "-1": 0}, "capture_of_a_carrier": {"charge_before": 0, "captures": "electron", "zero_phonon_line_eV": 2.69, "relaxation_energy_eV": 0.49, "mean_phonon_energy_meV": 41, "huang_rhys_factor": 11.8, "classical_barrier_to_nonradiative_capture_eV": 2.46, "emission_peak_if_radiative_eV": 2.2, "emission_width_at_300_K_eV": 0.41}}, "ground_state": {"method": "r²SCAN", "program": "our DFT code", "energy_above_hull_meV_per_atom": 41, "magnetic_order": "none"}, "notes_on_the_results": {"notes": ["Charges from +3 to −1 were calculated, in a supercell of 90 atoms whose images lie 11.7 Å apart. There, at one mean-value k-point, away from Γ, VASP relaxed 17 defect structures with PBEsol, and then, with r²SCAN, the best at each charge that the defect held. A relaxation stops, often at its first step in the second functional, once it is predicted to gain under 4 meV more in the first or 8 meV in the second, and that gain is counted. One that runs out of steps may have up to 50 meV left. The size correction (after Kumagai and Oba) uses a static permittivity of 7.5 to 7.9 by axis. Of two sites it is on the one that is lowest at a charge of −1, by 0.21 eV in PBEsol. Its other charges were started only there, and on another site its levels may differ.", "Aligned by the mean electrostatic potential, HSE06's valence-band top lies 0.45 eV below r²SCAN's, and its conduction-band bottom 0.12 eV above r²SCAN's, whose gap is 2.96 eV with the supercell's settings. Unless it is said below, a deep level stays put while those edges move, so its depth changes by that edge's shift.", "The charges' crossing (+2/−1) lies 0.32 eV above the valence-band top. At the level (0/−1) the hole is localised on a single N (one with 2 Mg and 2 Zn neighbours). Its energy is taken from the orbital that it empties, in the distorted cell with that orbital filled, since r²SCAN would spread it out, and moves with the valence-band top from r²SCAN to HSE06.", "At a charge of −1, it has 2 Zn at 1.96 Å and 2 Mg at 2.02 Å, where S had 2 Zn at 2.36 Å and 2 Mg at 2.44 Å. At a charge of +2, with one unpaired electron and 78% of the atoms' spin on one N and one S, it has 1 S at 1.70 Å, 2 Zn at 2.15 Å and 1 Mg at 2.20 Å, where S had 2 Zn at 2.36 Å and 2 Mg at 2.44 Å (of which 1 Mg is now 4.30 Å away), and lies 1.1 Å off the site, and one S atom has moved 1.1 Å towards the defect's site. At a charge of 0 the defect has the localised hole. 60% of its orbital is on one N. The N's 2 bonds to Zn, of 1.96 Å, lengthen by 0.05 Å, and its 2 bonds to Mg, of 2.02 Å, lengthen by between 0.12 and 0.16 Å.", "These energies put the crystal 41 meV per atom above its competing phases of other formulas, so it is taken as level with them, which narrows the chemical potentials' range or fixes them.", "At a charge of 0 the defect can capture an electron from the conduction-band bottom, which frees 2.69 eV. The atoms then move, by 2.0 amu^½ Å in mass-weighted distance, and give 0.49 eV to phonons, so the emission peaks at 2.20 eV. Of that relaxation, 0.12 eV is the correction for the cell's size, mostly for the ions' polarisation beyond it. The motion and its forces are only those within the cell. By the forces that set off that motion, the phonons' mean energy is 41 meV, and so the Huang–Rhys factor is 12. That makes the band 0.34 eV wide at half its height in the cold, and 0.41 eV at 300 K. The two states' parabolas cross 2.5 eV up, which is the classical barrier to capture without light. Any error in HSE06's gap passes into these energies. Stiff modes rule the phonons' mean energy, so the Huang–Rhys factor is a lower bound. In our tests in GaN, this method's emission peaks were 0.15 to 0.9 eV too low.", "The closed shell at a charge of +1 came out unstable beside a stable open one, from whose structure it wasn't started. So a lower form or spin of it may have been missed, and its energy and levels aren't settled.", "These numbers aren't settled, and are only for information. The charges that came out stable are +2, 0 and −1. With the Fermi level at the valence-band top, the formation energy came out at 2.75 eV at a charge of +1. Counted from the valence-band top, the runs put the level (+2/0) at 0.06 eV.", "N₂ is taken as no richer than at 1000 K and 1 bar, and all else is at 0 K. With the Fermi level less than 0.08 eV below the conduction-band bottom its energy is below zero, so it would form until it had pushed the Fermi level back.", "Its structure at a charge of +1 isn't described here, and may differ by bonds that are broken or made. Only the nearest neighbours are listed, so longer bonds may be left out. HSE06 often makes so wide a gap too narrow, by a few tenths of an eV or, in the widest, by over 2 eV, so levels may lie further from one edge or both than is given, and one just inside the true gap may be missed. The edges' error also passes into the formation energies of charged states, and of those with a shallow or localised carrier."]}, "run_times": {"this_property": ["Our DFT code, r²SCAN single point (10 atoms, 49 k-points): 7 s on 4 vCPUs (AMD EPYC).", "Our DFT code, HSE06 single point with band energies (10 atoms, 49 k-points, bands at 2 k-points): 62 s on 16 vCPUs (AMD EPYC).", "Our DFT code, r²SCAN single point with band energies (10 atoms, 144 k-points, bands at 4 k-points): 10 s on 4 vCPUs (AMD EPYC).", "Our DFT code, r²SCAN DFPT Γ-point phonons, permittivity and Born charges with their ground state (10 atoms, 81 k-points, further k-points of its own for the field's response): 51 s on 4 vCPUs (AMD EPYC 9R45).", "pydefect, finite-size charge corrections, 27 runs: 2 to 5 s each on 4 vCPUs (AMD EPYC), summing to 74 s.", "Its runs, timed or not, include those on the perfect crystal, and any on an element, but not those behind its hull of competing phases."]}}